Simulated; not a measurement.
{"formula": "K2CuP", "space_group": "Cmcm", "property": "relaxed structure and formation energy", "method": {"name": "r²SCAN+rVV10", "program": "dft", "known_error": "On compounds with a large volume per atom in our tests, it missed measured formation enthalpies by 0.06 eV per atom and volumes by 1.7% on average. Its competing phases and elements may have used one too. Put on one zero, their energies agreed within 0.13 meV per atom in nine of ten, but about one magnetic run in fifty ended in another state."}, "notes": ["A learned potential took the relaxation's first steps, and DFT finished it. No distortion of lower symmetry was looked for, except any that an order of spins or orbitals brings, so the crystal may be unstable against one.", "The hull is built from a list of measured and predicted phases of these elements, in the same method. Most of those were relaxed by a learned potential and then loosely by DFT, which in a few left the potential's cell as it was.", "In our tests the cohesive energies of 22 transition metals missed by 0.4 eV per atom on average, and a compound carries its elements' errors in proportion.", "The formation energy is relative to bcc K, fcc Cu and black P (measured enthalpies usually start from red P or else from white P, which lies higher).", "Our list of phases has no other structure of this formula, so none was compared.", "The gap in r²SCAN+rVV10 is typically 20 to 30% too narrow, by our tests."], "values": {"formation_energy_eV_per_atom": -0.432, "energy_above_hull_meV_per_atom": 0, "cohesive_energy_eV_per_atom": 2.81, "band_gap_eV": 1.29, "gap_is_direct": false, "least_direct_gap_eV": 1.36, "density_g_per_cm3": 2.82, "volume_Å3_per_atom": 25.43, "magnetic_order": "none", "dimensions_of_bonding": 3, "is_polar": false, "nearest_neighbours_Å": {"Cu–P": 2.22, "K–K": 3.29}, "neighbours": {"K": "7 K at 3.29 to 4.02 Å, 4 P (1 at 3.31, 2 at 3.39 and 1 at 3.44 Å) and 4 Cu (2 at 3.41 and 2 at 3.69 Å)", "Cu": "2 P at 2.22 Å (180° apart), 2 Cu at 2.83 Å and 8 K (4 at 3.41 and 4 at 3.69 Å)", "P": "2 Cu at 2.22 Å (79° apart) and 8 K (2 at 3.31, 4 at 3.39 and 2 at 3.44 Å)"}, "lowest_mixture_of_other_formulas": [{"formula": "K5CuP2", "space_group": "P6_3/mmc", "share_of_atoms": 0.5, "formation_energy_eV_per_atom": -0.402, "structure_is_by_analogy": true}, {"formula": "K3Cu3P2", "space_group": "R-3m", "share_of_atoms": 0.5, "formation_energy_eV_per_atom": -0.402, "structure_is_from": "the Materials Project"}], "energy_above_that_mixture_meV_per_atom": -30}, "structure": {"cell": {"a": 9.767, "b": 7.371, "c": 5.651}, "sites": [["K", "8g", 0.1684, 0.3571, 0.25], ["Cu", "4a", 0, 0, 0], ["P", "4c", 0, 0.7668, 0.25]], "relaxed_in": "r²SCAN+rVV10", "before_relaxation": {"source": "a calculated one from the Materials Project", "space_group": "Cmcm", "cell": {"a": 9.883, "b": 7.412, "c": 5.704}, "sites": [["K", "8g", 0.1684, 0.3561, 0.25], ["Cu", "4a", 0, 0, 0], ["P", "4c", 0, 0.7689, 0.25]]}}, "notes_on_the_results": {"notes": ["The relaxed crystal is itself among the listed phases, one from the Materials Project, and the Materials Project or the COD lists a sample in its space group.", "No moments survive from a start with parallel spins.", "The band gap is indirect, from the zone-boundary point k = (1, 0, 0) to Γ. The least direct gap lies at Γ. Here k is in the reciprocal axes of the conventional cell."]}, "run_times": {"relaxation_and_ground_state": ["r²SCAN+rVV10 single point, 2 runs (8 atoms): 6 s (48 k-points, spin-polarised) and 9 s (192 k-points) on 4 vCPUs.", "r²SCAN+rVV10 relaxation (8 atoms, 48 k-points, 5 steps): 24 s on 4 vCPUs (AMD EPYC 7R43).", "r²SCAN+rVV10 single point with band energies, 2 runs (8 atoms, 48 k-points): 4 s (bands at 8 k-points) and 10 s (bands at 70 k-points) on 4 vCPUs (Intel Xeon 6975P-C).", "Together these used 3.5 vCPU-minutes."]}}